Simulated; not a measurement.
{"formula": "Sr8RhAu2", "space_group": "C2/m", "property": "Bader charges", "method": {"name": "r²SCAN, with Bader's analysis of the density", "program": "our DFT code", "known_error": "In our tests on over 100 crystals, our DFT code's and VASP's mean charges of an element differed by 0.01 e in the median, and by about 0.3 e at most, in perchlorates, where our DFT code's match a calculation with all the electrons."}, "notes": ["Sites are numbered by element in the order of the structure's list, and are given only where an element's atoms differ by 0.05 e or more.", "A Bader charge is not an oxidation state: in a salt it's usually smaller, and in an alloy it also counts how the atoms share the space.", "Our own script averages the atoms' charges, and gives any maximum of the density on a bond between two like atoms of a non-metal or metalloid to those atoms.", "Electrons between the atoms, as in an electride, count as an atom's unless the density has a maximum there.", "The values leave out spin–orbit coupling."], "structure": {"cell": {"a": 13.391, "b": 9.652, "c": 7.371, "beta": 107.78}, "sites": [["Sr", "4i", 0.133, 0, 0.7536], ["Sr", "4i", 0.4212, 0, 0.2295], ["Sr", "8j", 0.143, 0.2021, 0.2492], ["Rh", "2a", 0, 0, 0], ["Au", "4i", 0.3171, 0, 0.5604]], "relaxed_in": "r²SCAN", "starting_structure": "a calculated one from the Alexandria database"}, "values": {"mean_charges_e": {"Sr": 0.98, "Rh": -2.98, "Au": -2.43}, "charges_of_unlike_sites_e": {"Sr1": 0.86, "Sr2": 0.94, "Sr3": 1.06}, "mean_basin_volumes_Å3": {"Sr": 32.8, "Rh": 65.2, "Au": 62.9}}, "ground_state": {"method": "r²SCAN", "program": "our DFT code", "energy_above_hull_meV_per_atom": 9, "magnetic_order": "none"}, "run_times": {"this_property": ["Our DFT code, r²SCAN single point with Bader charges (11 atoms, 196 k-points): 20 s on 16 vCPUs (AMD EPYC)."]}}